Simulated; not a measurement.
{"formula": "Sr4NiGa3", "space_group": "Pmm2", "property": "electric field gradients and quadrupole couplings", "method": {"name": "r²SCAN", "program": "our DFT code", "known_error": "In our tests on 74 crystals, 83 quadrupole couplings of various elements lay typically 10% from the measured ones, and within 25% four times in five, though small ones can be far off."}, "notes": ["The gradients are for atoms at rest. Vzz is the tensor's principal value of largest size. A coupling is the size of eQVzz/h, for the isotope's tabulated quadrupole moment Q (Stone, IAEA, INDC(NDS)-0833, 2021). A site's number counts its element's sites in the structure's order.", "The gradient at Ni is less sure than the known error says. In our repeats of gradients over 0.3 × 10²¹ V/m² that passed our other checks, our DFT code's and VASP's sizes differed by over a quarter at 17 of 48 sites of Ni and 12 of 44 of Ir, against 4% of all others."], "caution": "Some of these results are doubtful; see the notes after them.", "values": {"sites": {"Sr1": {"Vzz_1e21_V_per_m2": 2.99, "asymmetry": 0.34, "isotope": "87Sr", "quadrupole_coupling_size_MHz": 22.1, "highest_NQR_line_MHz": 3.64}, "Sr2": {"Vzz_1e21_V_per_m2": -2.92, "asymmetry": 0.57, "isotope": "87Sr", "quadrupole_coupling_size_MHz": 21.6, "highest_NQR_line_MHz": 3.5}, "Sr3": {"Vzz_1e21_V_per_m2": 2.13, "asymmetry": 0.29, "isotope": "87Sr", "quadrupole_coupling_size_MHz": 15.7, "highest_NQR_line_MHz": 2.61}, "Sr4": {"Vzz_1e21_V_per_m2": 5.05, "asymmetry": 0.45, "isotope": "87Sr", "quadrupole_coupling_size_MHz": 37.2, "highest_NQR_line_MHz": 6.11}, "Ni": {"Vzz_1e21_V_per_m2": 1.58, "asymmetry": 0.17, "isotope": "61Ni", "quadrupole_coupling_size_MHz": 6.2, "highest_NQR_line_MHz": 3.12}, "Ga1": {"Vzz_1e21_V_per_m2": -3.08, "asymmetry": 0.11, "Vzz_axis": "along a", "isotope": "69Ga", "quadrupole_coupling_size_MHz": 12.7, "highest_NQR_line_MHz": 6.37}, "Ga2": {"Vzz_1e21_V_per_m2": -5.86, "asymmetry": 0.89, "Vzz_axis": "along a", "isotope": "69Ga", "quadrupole_coupling_size_MHz": 24.2, "highest_NQR_line_MHz": 13.6}, "Ga3": {"Vzz_1e21_V_per_m2": -2.65, "asymmetry": 0.16, "Vzz_axis": "along a", "isotope": "69Ga", "quadrupole_coupling_size_MHz": 11.0, "highest_NQR_line_MHz": 5.5}}}, "structure": {"cell": {"a": 4.37, "b": 4.751, "c": 11.526}, "sites": [["Sr", "1a", 0, 0, 0], ["Sr", "1b", 0, 0.5, 0.4899], ["Sr", "1c", 0.5, 0, 0.712], ["Sr", "1d", 0.5, 0.5, 0.2105], ["Ni", "1a", 0, 0, 0.314], ["Ga", "1b", 0, 0.5, 0.7949], ["Ga", "1c", 0.5, 0, 0.398], ["Ga", "1d", 0.5, 0.5, 0.9153]], "relaxed_in": "r²SCAN", "starting_structure": "a calculated one from the Alexandria database"}, "ground_state": {"method": "r²SCAN", "program": "our DFT code", "energy_above_hull_meV_per_atom": 56, "magnetic_order": "none"}, "notes_on_the_results": {"notes": ["By Löwdin's projections, Ga1's p orbital along the axis of Vzz holds 0.75 electrons, and the two across it 0.82 each on average; Ga2's p orbital along the axis of Vzz holds 0.84 electrons, and the two across it 0.88 each on average; Ga3's p orbital along the axis of Vzz holds 0.75 electrons, and the two across it 0.83 each on average. These counts move charge from anions to cations, so they compare only between sites with like neighbours, and to about 0.03 electron. In our tests an imbalance of under 0.2 electron followed the gradient poorly.", "At Sr1, Sr2, Sr3, Sr4 and Ni, a coarser mesh of k-points may change the gradient by up to a quarter, or by 0.04 × 10²¹ V/m² where it is small.", "Where the asymmetry is near 1, Vzz's sign and axis say little."]}, "run_times": {"this_property": ["Our DFT code, r²SCAN single point with electric field gradients, 2 runs (8 atoms): 24 s (792 k-points) and 40 s (1,560 k-points) on 16 vCPUs (AMD EPYC).", "Our DFT code, r²SCAN single point (8 atoms, 384 k-points): 55 s on 4 vCPUs (AMD EPYC).", "Together these used 21 vCPU-minutes."]}}